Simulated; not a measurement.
{"material": "amorphous Hf₈₉Si₆Ta₅ oxide", "family": "amorphous high-κ oxides", "design": {"base": "Hf", "second": "Si", "second_percent": 6, "third": "Ta", "third_percent": 5, "fourth": null, "fourth_percent": 0, "nitrogen": 0}, "nominal_atomic_percent": {"Hf": 29.42, "O": 66.94, "Si": 1.98, "Ta": 1.65}, "method": "One cell of this glass, which learned potentials quenched from the melt and DFT then relaxed. One cell's values scatter about the glass's. Springs kept the hot anions from pairing. So fast a quench leaves more disorder than a real glass has, and the composition may really crystallise or unmix. VASP then calculated the cells in r²SCAN+rVV10 at one k-point, without spin. A cell counts as relaxed if no force is over 0.15 eV/Å. A learned potential proposes how the ions follow a strain or a field, and directions in which it slides are pinned. That can leave one cell's modulus a fifth too high. The moduli are Voigt's averages, an upper bound. Neighbours are counted within 1.32 times the cation's usual distance to its three nearest anions, and their means are over the cations. The mean bond length averages each kind of bond's median. The formation energy is from the elements' crystals and molecules, whose runs had their own cutoff and k-meshes, with no correction. The electrons' responses are plain r²SCAN's. The spectrum is of independent electrons on a finer mesh, with the empty bands raised by HSE06's shift. Tauc's line is fitted where α is 30,000 to 200,000 per cm, and no gap is given where it ends well below the cells' lowest transitions. The index is at 633 nm, from ε∞ in a finite field, with that spectrum's dispersion.", "check_against_measurements": {"summary": "Against measurements on dense films and bulk glasses of oxides and oxynitrides, this method's mean error, and its root-mean-square error in a change, were: density 1% low and 5% (45 cases); Young's modulus 18% low and 21% (29 cases); index 1% high and 3% (34 cases); dielectric constant κ 3% low and 37% (76 cases); Tauc gap 13% low and 23% (31 cases, and 1 with no value). Over amorphous materials of all sorts, they were 1% high and 2% for 50 bond lengths, and 1% high and 13% for 53 coordination numbers. No formation energy or thermal conductivity was compared.", "properties": {"density": {"bar": "met", "least_change_taken_as_resolved": "12%"}, "Young's modulus": {"bar": "missed, with an error in a change of 21% (23% among films), against a bar of 11% and 64% for predicting no change", "least_change_taken_as_resolved": "26%"}, "refractive index": {"bar": "missed, with an error in a change of 4.1% among films, against a bar of 3.5% and 19% for predicting no change", "least_change_taken_as_resolved": "7%"}, "dielectric constant κ": {"bar": "missed, with an error in a change of 37% (45% among films), against a bar of 15% and 90% for predicting no change", "least_change_taken_as_resolved": "57%"}, "Tauc gap": {"bar": "missed, with an error in a change of 23%, against a bar of 9% and 39% for predicting no change", "least_change_taken_as_resolved": "26%"}, "mean bond length": {"bar": "missed, with an error in a change of 2.7% among films, against a bar of 2% and 22% for predicting no change", "least_change_taken_as_resolved": "4%"}, "mean coordination number": {"bar": "missed, with an error in a change of 13% (15% among films), against a bar of 10% and 69% for predicting no change", "least_change_taken_as_resolved": "17%"}}}, "atoms_in_the_cell": {"Hf": 29, "O": 67, "Si": 2, "Ta": 2}, "density_g_per_cm3": 8.866, "youngs_modulus_gpa": 118.262, "mean_coordination": 6.091, "mean_bond_length_angstrom": 2.072, "formation_energy_ev_per_atom": -3.604, "bulk_modulus_gpa": 113.348, "shear_modulus_gpa": 44.59, "failures": [], "structure_from_the_learned_potential": {"cubic_cell_side_angstrom": 10.79, "positions_angstrom": {"Hf": [[7.847, 9.826, 4.522], [0.328, 4.952, 5.447], [3.425, 5.298, 8.071], [2.489, 2.413, 3.242], [0.385, 10.52, 3.646], [2.332, 10.007, 0.973], [5.608, 8.011, 6.254], [8.466, 10.524, 0.772], [7.058, 4.48, 9.942], [7.074, 5.016, 6.242], [3.629, 10.216, 4.376], [5.96, 1.544, 5.267], [9.162, 2.522, 2.948], [10.447, 7.996, 0.916], [2.006, 7.93, 6.459], [10.058, 1.663, 5.933], [7.326, 8.046, 9.48], [7.468, 7.044, 3.094], [3.783, 4.699, 5.178], [6.126, 3.893, 2.941], [1.023, 10.662, 8.779], [9.206, 7.616, 6.316], [0.415, 2.387, 0.669], [8.363, 10.516, 7.631], [3.848, 4.361, 0.899], [3.871, 1.836, 8.268], [2.291, 7.043, 10.34], [4.622, 9.683, 9.533], [5.686, 9.336, 1.945]], "O": [[6.32, 8.184, 4.394], [9.436, 9.762, 5.909], [3.799, 3.558, 7.134], [8.104, 4.29, 2.291], [7.908, 1.301, 6.188], [6.529, 6.338, 9.629], [3.711, 5.593, 10.052], [0.997, 9.046, 10.255], [3.864, 8.928, 2.843], [9.335, 1.559, 1.102], [2.892, 6.182, 1.57], [4.265, 2.946, 10.038], [6.897, 9.675, 6.356], [4.985, 5.915, 6.621], [1.96, 3.699, 4.675], [1.058, 9.306, 7.386], [0.24, 6.888, 6.38], [2.278, 0.18, 2.859], [2.284, 5.622, 6.332], [5.667, 3.581, 5.221], [8.807, 5.042, 10.612], [1.707, 4.526, 8.757], [4.767, 2.479, 1.829], [10.428, 4.01, 1.743], [6.672, 0.458, 1.38], [8.847, 7.992, 4.358], [3.831, 9.022, 6.042], [4.012, 4.262, 3.184], [9.289, 6.555, 1.983], [7.021, 2.595, 10.677], [6.067, 7.396, 1.832], [3.866, 1.484, 4.412], [5.391, 0.76, 9.327], [7.19, 2.286, 3.557], [3.674, 6.68, 4.456], [8.769, 8.514, 0.069], [7.703, 9.317, 2.483], [5.672, 8.582, 8.279], [10.251, 9.908, 1.849], [2.739, 7.289, 8.323], [1.005, 6.149, 3.831], [5.749, 10.63, 4.054], [7.117, 4.108, 7.975], [9.269, 0.628, 3.968], [6.679, 5.51, 4.112], [8.805, 8.534, 8.118], [1.457, 8.387, 1.935], [3.498, 8.555, 0.029], [4.228, 10.764, 0.747], [9.069, 5.46, 5.8], [10.156, 0.744, 7.808], [5.818, 4.703, 1.032], [0.894, 0.814, 5.249], [1.332, 0.701, 0.016], [0.493, 1.773, 2.783], [8.147, 10.696, 9.585], [1.777, 1.893, 8.253], [4.912, 1.047, 6.801], [3.05, 10.654, 8.723], [1.725, 8.914, 4.506], [6.208, 9.169, 10.744], [9.942, 3.281, 4.642], [7.303, 6.932, 6.795], [0.064, 3.404, 6.964], [2.223, 3.153, 1.328], [10.653, 2.948, 9.659], [0.498, 6.457, 0.043]], "Si": [[0.824, 3.237, 8.41], [9.248, 5.036, 1.356]], "Ta": [[2.414, 7.149, 3.152], [5.538, 1.602, 0.315]]}}, "structure_relaxed_by_dft": {"cubic_cell_side_angstrom": 10.768, "positions_angstrom": {"Hf": [[7.836, 9.817, 4.506], [0.339, 4.936, 5.442], [3.472, 5.288, 8.059], [2.488, 2.399, 3.22], [0.388, 10.497, 3.629], [2.329, 9.988, 0.974], [5.603, 7.984, 6.234], [8.425, 10.495, 0.779], [7.011, 4.443, 9.935], [7.07, 5.003, 6.231], [3.619, 10.207, 4.388], [5.948, 1.544, 5.246], [9.143, 2.53, 2.941], [10.424, 7.993, 0.9], [2.017, 7.888, 6.444], [10.049, 1.645, 5.909], [7.295, 7.984, 9.458], [7.459, 7.031, 3.09], [3.773, 4.677, 5.166], [6.117, 3.895, 2.936], [1.024, 10.639, 8.754], [9.195, 7.618, 6.314], [0.403, 2.372, 0.66], [8.338, 10.511, 7.627], [3.812, 4.377, 0.921], [3.871, 1.822, 8.244], [2.278, 7.021, 10.309], [4.612, 9.65, 9.506], [5.658, 9.308, 1.935]], "O": [[6.307, 8.175, 4.374], [9.428, 9.77, 5.895], [3.809, 3.542, 7.12], [8.079, 4.319, 2.296], [7.889, 1.291, 6.152], [6.447, 6.287, 9.581], [3.703, 5.579, 10.044], [0.991, 9.019, 10.231], [3.843, 8.913, 2.847], [9.307, 1.545, 1.115], [2.877, 6.193, 1.564], [4.276, 2.948, 10.011], [6.903, 9.636, 6.332], [4.996, 5.898, 6.602], [1.967, 3.688, 4.661], [1.065, 9.268, 7.374], [0.244, 6.867, 6.358], [2.287, 0.184, 2.849], [2.292, 5.604, 6.33], [5.65, 3.57, 5.204], [8.752, 5.069, 10.588], [1.723, 4.54, 8.726], [4.703, 2.462, 1.853], [10.388, 3.996, 1.733], [6.636, 0.446, 1.387], [8.83, 7.985, 4.36], [3.831, 8.999, 6.036], [4.005, 4.294, 3.163], [9.279, 6.562, 1.986], [7.026, 2.573, 10.696], [6.055, 7.366, 1.817], [3.86, 1.494, 4.408], [5.384, 0.752, 9.317], [7.165, 2.281, 3.535], [3.666, 6.68, 4.477], [8.741, 8.492, 0.055], [7.678, 9.286, 2.475], [5.678, 8.566, 8.253], [10.218, 9.888, 1.849], [2.772, 7.277, 8.302], [1.013, 6.14, 3.83], [5.73, 10.603, 4.05], [7.073, 4.067, 7.961], [9.269, 0.649, 3.965], [6.661, 5.504, 4.126], [8.775, 8.536, 8.11], [1.445, 8.389, 1.937], [3.487, 8.536, 0.031], [4.221, 10.739, 0.739], [9.051, 5.442, 5.803], [10.143, 0.739, 7.788], [5.798, 4.663, 1.024], [0.923, 0.806, 5.228], [1.322, 0.693, 0.006], [0.497, 1.768, 2.764], [8.145, 10.707, 9.578], [1.782, 1.897, 8.244], [4.898, 1.005, 6.777], [3.046, 10.626, 8.701], [1.727, 8.884, 4.493], [6.204, 9.144, 10.711], [9.937, 3.279, 4.626], [7.299, 6.917, 6.793], [0.078, 3.391, 6.942], [2.203, 3.157, 1.309], [10.624, 2.964, 9.635], [0.488, 6.425, 0.059]], "Si": [[0.833, 3.25, 8.393], [9.23, 5.049, 1.347]], "Ta": [[2.415, 7.16, 3.159], [5.504, 1.609, 0.327]]}}, "run_times": ["melt and quench on the learned potential PET-MAD-S 1.6 (with VASP's single points, to correct its pressure), 6 runs (99 to 100 atoms): 4,457 to 6,649 s each on 4 vCPUs (Intel Xeon).", "r²SCAN+rVV10 relaxation in VASP, 6 runs (99 to 100 atoms): 332 to 2,255 s each on 16 vCPUs (AMD EPYC, Intel Xeon).", "r²SCAN response to a field in VASP, 4 runs (99 to 100 atoms): 917 to 1,686 s each on 16 vCPUs (AMD EPYC, Intel Xeon).", "r²SCAN+rVV10 force constants in VASP, 4 runs (99 to 100 atoms): 932 to 1,377 s each on 16 vCPUs (AMD EPYC, Intel Xeon).", "r²SCAN+rVV10 elastic constants in VASP, with no result, 2 runs: 780 to 864 s each on 16 vCPUs (AMD EPYC).", "HSE06 levels in VASP, 4 runs (99 to 100 atoms): 191 to 237 s each on 16 vCPUs (AMD EPYC, Intel Xeon).", "r²SCAN optical spectrum in VASP, 4 runs (99 to 100 atoms): 736 to 1,064 s each on 16 vCPUs (AMD EPYC, Intel Xeon).", "r²SCAN+rVV10 elastic constants in VASP, 4 runs (100 atoms): 914 to 1,385 s each on 16 vCPUs (AMD EPYC)."]}